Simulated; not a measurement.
{"formula": "Ir2Cd3H12", "space_group": "P1", "property": "band gap", "method": {"name": "HSE06, without phonons or spin–orbit coupling, but for the values that name the coupling", "program": "dft", "known_error": "In our tests on nine compounds of Pd, Pt or Ir without moments, none an oxide, fluoride or chloride, HSE06 missed the measured gap by 0.3 eV on average, either way."}, "notes": ["If this gap lies between the filled and the empty d levels of Ir, excitations within that shell can absorb light far below it.", "The change that spin–orbit coupling makes to the gap is from HSE06 made self-consistent with it.", "Coordinates of k are in the reciprocal axes of the conventional cell."], "values": {"band_gap_eV": 3.56, "gap_type": "indirect", "valence_top_at": "Γ", "conduction_bottom_at": "zone-boundary point k = (0, 0.5, 0)", "least_direct_gap_eV": 4.19, "least_direct_gap_at": "zone-boundary point k = (0, 0.5, 0)", "band_gap_with_spin_orbit_eV": 3.55, "least_direct_gap_with_spin_orbit_eV": 4.15}, "structure": {"cell": {"a": 4.71, "b": 4.955, "c": 8.784, "alpha": 75.89, "beta": 88.63, "gamma": 60.55}, "sites": [["Ir", "1a", 0, 0, 0], ["Ir", "1a", 0.4747, 0.1172, 0.4865], ["Cd", "1a", 0.1528, 0.7753, 0.473], ["Cd", "1a", 0.3509, 0.3168, 0.1384], ["Cd", "1a", 0.5223, -0.0289, 0.8229], ["H", "1a", 0.0359, 0.2727, 0.8598], ["H", "1a", -0.013, 0.1935, 0.1326], ["H", "1a", 0.1352, 0.227, 0.3766], ["H", "1a", 0.1967, 0.3259, 0.594], ["H", "1a", 0.3937, 0.7603, 0.0652], ["H", "1a", 0.5137, 0.4083, 0.3671], ["H", "1a", 0.5273, 0.7763, 0.6124], ["H", "1a", 0.6145, 0.2887, 0.9332], ["H", "1a", 0.693, 0.8774, 0.3754], ["H", "1a", 0.7706, 0.0929, 0.5956], ["H", "1a", 0.8911, 0.787, 0.1381], ["H", "1a", 1.0322, 0.7889, 0.8725]], "relaxed_in": "r²SCAN", "starting_structure": "a guess, made by putting other elements into another crystal's structure, and relaxing or resizing it with learned potentials"}, "ground_state": {"method": "r²SCAN", "program": "dft", "energy_above_hull_meV_per_atom": 0, "band_gap_eV": 2.93, "band_gap_with_spin_orbit_eV": 2.92, "magnetic_order": "none"}, "run_times": {"this_property": ["HSE06 single point with band energies (17 atoms, 60 k-points, bands at 4 k-points): 16 s on 16 vCPUs (AMD EPYC).", "HSE06 single point (17 atoms, 24 k-points): 9 s on 16 vCPUs (AMD EPYC).", "HSE06+SOC single point (17 atoms, 24 k-points): 36 s on 16 vCPUs (AMD EPYC).", "Together these used 16 vCPU-minutes."]}}